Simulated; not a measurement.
{"material": "amorphous SiO₂/largely crystalline HfO₂ with an oxide layer of 75% Th and 25% Ge", "family": "dipole layers between amorphous silica and largely crystalline hafnia", "design": {"dopant": "Ge", "codopant": "Th", "share": 75}, "added_cations_1e14_per_cm2": {"Ge": 1.81, "Th": 5.44}, "method": "Learned potentials made this structure. NEP89 quenched the two films, and PET-MAD relaxed them, and then, with every mass set to 25 u, melted the middle of the stack at 5000 K, held it at 3200 K for 4.5 ps, cooled it to 1400 K in 9 ps and then to 100 K, and relaxed it. r²SCAN at 500 eV (PAW, Γ point, dipole correction) then relaxed it for up to 12 steps, towards 0.12 eV/Å. Atoms tagged 0 stayed where the potentials put them, and those tagged 2 moved as one body. The undoped stacks' and crystalline oxides' values were calculated beforehand in the DFT code, with the same PAW files. A threshold shift is the vacuum step of a blank, which is the same stack with a layer of HfO₂, less this stack's.", "check_against_measurements": "This method missed its check: for six elements, differences between mean shifts were 0.32 V off, where 0.25 was allowed and predicting no change gives 0.44. That supports a large change's direction, and not its size. The other quantities are unchecked. No measured shift was compared for Ge. No measured shift was compared for Th.", "limits": "There is no silicon channel, gate metal or fixed charge, and the layer was put at the interface by hand. The potentials have no explicit long-range electrostatics. PET-MAD's energies favour large dipoles more than r²SCAN's do, so it probably exaggerates differences between layers. The slab's free faces can set its gap. The melt's height is fixed by an assumed volume for each oxide, which the added thickness mostly repeats.", "note": "This is one small glass. Its step scatters from glass to glass by 0.6 to 1.2 V, depending on the layer, so only the mean of many is a prediction. A state's shares are as the DFT code divides it among the atoms, and another division would give other shares.", "zero_of_the_shifts": "The blank only adds HfO₂ to HfO₂, which should shift nothing, yet its vacuum step lies 0.26 ± 0.05 V from that of the stack with no layer, for an unknown cause. So the zero of these shifts is unsure by about that much, and those from the blank were mostly more negative than the measured ones.", "threshold_shift_of_all_cells_V": {"mean": -0.305, "standard_error": 0.062, "cells": 126, "mean_from_the_stack_with_no_layer": -0.036}, "r2SCAN": {"vacuum_step_hafnia_less_silica_eV": -1.954, "slab_gap_eV": 4.293, "highest_filled_state_shares": {"O": 0.94, "Si": 0.03, "Hf": 0.0, "Th": 0.03, "Ge": 0.0}, "lowest_empty_state_shares": {"O": 0.41, "Si": 0.0, "Hf": 0.58, "Th": 0.01, "Ge": 0.01}, "threshold_shift_V": 0.031, "largest_force_left_eV_per_angstrom": 0.113, "dopants": {"Ge": {"effective_coordination_number": 3.8, "oxygen_bond_angstrom": 1.776, "share_of_its_oxygens_on_Si": 0.14, "share_of_its_oxygens_on_Hf": 0.43}, "Th": {"effective_coordination_number": 4.96, "oxygen_bond_angstrom": 2.299, "share_of_its_oxygens_on_Si": 0.58, "share_of_its_oxygens_on_Hf": 0.23}}, "Si_O_Si_bridges": 41, "oxygens_on_one_Si": 14, "O_O_bonds": 0}, "structure_from_the_learned_potentials": {"cell_angstrom": [10.5, 10.5, 29.0], "elements": "O O O O O Si O Si O O O O Si O Si O Si O Si O O O O Si O Si Si Si O Si O O O Si O Si Si O Si Si O O Si O O Si O Si O O O O O O O Si Si O O O O Si O O O O O O Si O O Si O O O O Hf O Hf Hf Hf Hf O O O O O O O Hf O O O O O O Hf O Hf Hf O O O O O O Hf O O O O Hf O Hf O O O Hf O Hf O O O O Hf O O O O O Hf Hf Hf O O Hf Hf O O Hf O Hf Hf Hf O Th Th Th O O O Th Ge O O O O O O O Th O Ge O Th O O O", "tags": "111010001010100110011111111010010001111111010010001100111010000001000010112111222221212221211121221211112122112121212222221122122212111112112112111111111111111111111111", "positions_angstrom": [[4.42, 1.564, 10.244], [2.513, 7.692, 9.649], [6.683, 8.142, 11.583], [7.817, 4.798, 7.775], [0.304, 4.797, 11.817], [1.522, 1.25, 6.025], [5.402, 3.393, 7.518], [4.64, 0.647, 6.156], [7.3, 6.001, 12.861], [2.52, 8.545, 5.205], [4.484, 4.475, 9.547], [1.077, 5.396, 6.505], [4.476, 0.337, 9.233], [9.558, 6.74, 7.737], [8.636, 4.002, 6.619], [9.386, 1.197, 9.248], [2.947, 7.414, 11.157], [3.071, 0.876, 5.911], [10.462, 2.067, 8.378], [3.84, 8.603, 11.839], [3.894, 10.309, 14.974], [7.708, 6.431, 9.918], [2.087, 4.894, 10.134], [0.557, 4.361, 10.254], [9.37, 10.341, 11.524], [0.209, 6.287, 12.43], [5.43, 9.174, 11.479], [1.106, 8.886, 5.922], [9.872, 3.51, 14.252], [4.436, 5.568, 5.523], [0.708, 10.421, 5.462], [0.66, 2.883, 9.627], [4.964, 9.688, 5.522], [10.241, 6.297, 6.317], [1.336, 2.779, 5.419], [9.102, 2.341, 13.48], [3.547, 4.692, 10.834], [5.488, 10.384, 12.53], [10.213, 10.239, 12.921], [8.796, 1.198, 10.787], [3.909, 6.167, 11.42], [9.842, 5.066, 9.49], [2.011, 4.146, 6.051], [9.343, 7.063, 11.899], [1.316, 8.785, 7.549], [4.153, 4.334, 8.003], [10.109, 8.845, 13.755], [5.995, 3.208, 5.994], [0.04, 7.7, 5.539], [4.352, 5.691, 7.144], [1.316, 10.388, 12.715], [0.223, 6.2, 14.048], [7.597, 3.036, 5.888], [9.241, 5.176, 5.65], [2.964, 10.221, 9.075], [0.256, 9.038, 17.031], [7.691, 6.837, 11.531], [9.753, 3.099, 7.36], [9.245, 2.419, 11.844], [5.626, 4.54, 5.129], [3.855, 8.33, 7.444], [4.02, 8.399, 5.814], [4.667, 7.1, 5.078], [5.421, 1.825, 5.39], [1.115, 1.322, 7.57], [5.34, 9.616, 9.917], [2.792, 3.655, 7.405], [5.012, 0.698, 7.74], [2.661, 8.774, 8.466], [3.067, 4.83, 5.009], [7.214, 1.368, 10.773], [8.626, 5.834, 8.705], [4.046, 0.121, 18.262], [5.695, 5.444, 20.346], [2.213, 1.957, 23.989], [1.567, 7.241, 12.066], [3.953, 9.331, 19.841], [5.678, 0.208, 20.331], [7.463, 8.354, 23.562], [2.211, 5.768, 22.467], [0.462, 8.355, 23.565], [0.463, 3.104, 23.564], [7.463, 6.881, 22.174], [9.238, 2.936, 19.952], [0.462, 9.606, 21.98], [0.682, 7.925, 18.203], [0.463, 1.633, 22.175], [5.714, 7.209, 23.988], [0.463, 4.356, 21.982], [5.676, 6.628, 18.649], [9.21, 9.648, 23.936], [5.667, 8.188, 20.067], [2.192, 5.476, 20.375], [2.222, 8.182, 20.162], [9.211, 1.957, 23.988], [0.466, 2.604, 18.09], [3.963, 8.354, 23.566], [7.461, 1.632, 22.174], [5.716, 1.482, 18.723], [5.712, 5.768, 22.466], [3.92, 5.408, 18.442], [2.187, 2.956, 19.985], [0.165, 10.381, 18.023], [7.474, 2.321, 13.93], [2.212, 7.208, 23.991], [9.217, 8.198, 19.843], [5.711, 0.519, 22.464], [9.212, 7.207, 23.99], [5.711, 2.924, 20.231], [4.053, 2.661, 18.367], [3.96, 4.354, 21.983], [0.426, 9.343, 19.921], [7.462, 9.605, 21.978], [2.311, 6.679, 18.768], [3.96, 9.604, 21.981], [4.46, 2.636, 14.318], [2.21, 9.649, 23.939], [2.212, 0.519, 22.465], [0.463, 6.882, 22.175], [9.212, 0.519, 22.463], [5.712, 1.958, 23.989], [5.712, 4.4, 23.941], [7.33, 2.69, 18.388], [9.296, 5.498, 20.148], [7.462, 3.104, 23.565], [3.962, 1.632, 22.176], [9.288, 0.24, 20.261], [3.962, 6.88, 22.178], [7.46, 4.355, 21.981], [2.209, 4.399, 23.941], [7.467, 4.075, 19.892], [9.212, 5.768, 22.466], [7.453, 9.292, 19.828], [0.775, 5.318, 18.21], [5.75, 1.363, 16.376], [2.339, 1.574, 18.432], [3.987, 4.028, 19.92], [9.212, 4.397, 23.938], [2.114, 0.241, 20.111], [9.071, 1.536, 18.424], [5.713, 9.65, 23.938], [0.455, 4.068, 19.81], [8.989, 6.72, 18.303], [3.962, 3.103, 23.566], [7.422, 0.166, 18.375], [5.251, 8.772, 16.097], [0.467, 4.301, 15.96], [2.249, 8.886, 13.981], [3.932, 7.944, 18.204], [7.282, 7.92, 18.193], [8.684, 2.045, 16.417], [4.608, 5.166, 15.02], [4.048, 1.483, 15.529], [3.909, 3.702, 12.011], [9.701, 0.908, 13.92], [2.572, 4.919, 15.676], [7.392, 5.437, 18.42], [5.545, 6.547, 16.538], [3.952, 7.529, 14.691], [1.456, 9.162, 16.013], [8.631, 7.237, 14.632], [9.348, 8.429, 16.598], [7.126, 2.488, 15.738], [2.559, 1.799, 16.384], [5.534, 2.046, 12.076], [6.366, 4.042, 15.794], [9.314, 5.811, 16.444], [6.958, 8.573, 14.892]]}, "structure_after_r2SCAN": {"cell_angstrom": [10.5, 10.5, 29.0], "elements": "O O O O O Si O Si O O O O Si O Si O Si O Si O O O O Si O Si Si Si O Si O O O Si O Si Si O Si Si O O Si O O Si O Si O O O O O O O Si Si O O O O Si O O O O O O Si O O Si O O O O Hf O Hf Hf Hf Hf O O O O O O O Hf O O O O O O Hf O Hf Hf O O O O O O Hf O O O O Hf O Hf O O O Hf O Hf O O O O Hf O O O O O Hf Hf Hf O O Hf Hf O O Hf O Hf Hf Hf O Th Th Th O O O Th Ge O O O O O O O Th O Ge O Th O O O", "tags": "111010001010100110011111111010010001111111010010001100111010000001000010112111222221212221211121221211112122112121212222221122122212111112112112111111111111111111111111", "positions_angstrom": [[4.296, 1.613, 10.195], [2.493, 7.658, 9.607], [6.654, 8.18, 11.531], [7.817, 4.798, 7.775], [0.336, 4.813, 11.805], [1.522, 1.25, 6.025], [5.402, 3.393, 7.518], [4.64, 0.647, 6.156], [7.19, 6.015, 12.761], [2.52, 8.545, 5.205], [4.481, 4.51, 9.549], [1.077, 5.396, 6.505], [4.434, 0.368, 9.214], [9.558, 6.74, 7.737], [8.636, 4.002, 6.619], [9.341, 1.209, 9.182], [2.911, 7.451, 11.121], [3.071, 0.876, 5.911], [10.462, 2.067, 8.378], [3.801, 8.663, 11.753], [3.75, 10.415, 14.818], [7.655, 6.447, 9.861], [2.061, 4.926, 10.063], [0.544, 4.359, 10.238], [9.137, 10.373, 11.433], [0.168, 6.312, 12.373], [5.407, 9.22, 11.433], [1.106, 8.886, 5.922], [9.692, 3.594, 14.108], [4.436, 5.568, 5.523], [0.708, 10.421, 5.462], [0.652, 2.875, 9.636], [4.964, 9.688, 5.522], [10.241, 6.297, 6.317], [1.336, 2.779, 5.419], [8.972, 2.396, 13.342], [3.5, 4.747, 10.795], [5.476, 10.429, 12.472], [10.063, 10.299, 12.77], [8.654, 1.249, 10.668], [3.864, 6.208, 11.42], [9.808, 5.061, 9.517], [2.011, 4.146, 6.051], [9.284, 7.042, 11.831], [1.316, 8.785, 7.549], [4.153, 4.334, 8.003], [9.984, 8.913, 13.61], [5.995, 3.208, 5.994], [0.04, 7.7, 5.539], [4.352, 5.691, 7.144], [1.157, 10.455, 12.493], [0.159, 6.266, 13.987], [7.597, 3.036, 5.888], [9.241, 5.176, 5.65], [2.94, 10.214, 9.084], [0.097, 9.112, 16.846], [7.628, 6.853, 11.454], [9.753, 3.099, 7.36], [9.131, 2.47, 11.712], [5.626, 4.54, 5.129], [3.855, 8.33, 7.444], [4.02, 8.399, 5.814], [4.667, 7.1, 5.078], [5.421, 1.825, 5.39], [1.115, 1.322, 7.57], [5.339, 9.672, 9.882], [2.792, 3.655, 7.405], [5.012, 0.698, 7.74], [2.661, 8.774, 8.466], [3.067, 4.83, 5.009], [7.083, 1.477, 10.6], [8.626, 5.834, 8.705], [3.887, 0.153, 18.031], [5.518, 5.461, 20.135], [2.033, 1.965, 23.771], [1.511, 7.284, 11.999], [3.776, 9.359, 19.615], [5.494, 0.226, 20.117], [7.282, 8.362, 23.344], [2.031, 5.776, 22.249], [0.282, 8.363, 23.347], [0.282, 3.112, 23.346], [7.282, 6.889, 21.956], [9.056, 2.973, 19.743], [0.281, 9.614, 21.762], [0.528, 7.995, 18.006], [0.283, 1.641, 21.956], [5.533, 7.217, 23.77], [0.282, 4.364, 21.764], [5.503, 6.648, 18.434], [9.03, 9.656, 23.717], [5.489, 8.209, 19.852], [2.008, 5.501, 20.164], [2.051, 8.203, 19.972], [9.031, 1.965, 23.77], [0.29, 2.661, 17.89], [3.783, 8.362, 23.347], [7.281, 1.64, 21.956], [5.539, 1.521, 18.519], [5.531, 5.776, 22.248], [3.746, 5.449, 18.252], [2.001, 2.984, 19.781], [-0.0, 10.453, 17.834], [7.339, 2.348, 13.765], [2.031, 7.216, 23.772], [9.041, 8.237, 19.623], [5.531, 0.527, 22.246], [9.032, 7.215, 23.772], [5.531, 2.947, 20.028], [3.867, 2.689, 18.175], [3.78, 4.362, 21.765], [0.252, 9.376, 19.713], [7.281, 9.613, 21.76], [2.138, 6.718, 18.568], [3.78, 9.612, 21.763], [4.341, 2.713, 14.183], [2.029, 9.657, 23.72], [2.031, 0.527, 22.247], [0.282, 6.89, 21.957], [9.032, 0.527, 22.245], [5.532, 1.966, 23.771], [5.531, 4.408, 23.722], [7.146, 2.739, 18.181], [9.122, 5.528, 19.953], [7.282, 3.112, 23.347], [3.782, 1.64, 21.957], [9.109, 0.267, 20.058], [3.781, 6.888, 21.96], [7.28, 4.363, 21.763], [2.029, 4.407, 23.723], [7.282, 4.104, 19.68], [9.032, 5.776, 22.247], [7.272, 9.324, 19.602], [0.602, 5.375, 18.005], [5.593, 1.463, 16.217], [2.141, 1.618, 18.231], [3.806, 4.056, 19.704], [9.031, 4.405, 23.72], [1.949, 0.264, 19.896], [8.896, 1.59, 18.21], [5.532, 9.658, 23.72], [0.274, 4.105, 19.594], [8.811, 6.76, 18.096], [3.782, 3.111, 23.348], [7.243, 0.208, 18.165], [5.119, 8.845, 15.95], [0.362, 4.391, 15.774], [2.116, 9.011, 13.826], [3.753, 7.986, 18.003], [7.096, 7.97, 17.97], [8.513, 2.112, 16.231], [4.467, 5.276, 14.724], [3.891, 1.58, 15.386], [3.842, 3.799, 12.009], [9.596, 0.975, 13.791], [2.463, 4.984, 15.477], [7.225, 5.482, 18.226], [5.369, 6.604, 16.336], [3.788, 7.626, 14.522], [1.314, 9.245, 15.857], [8.51, 7.318, 14.484], [9.184, 8.521, 16.418], [6.964, 2.592, 15.563], [2.373, 1.886, 16.193], [5.441, 2.095, 11.994], [6.263, 4.162, 15.558], [9.154, 5.887, 16.262], [6.794, 8.609, 14.723]]}, "run_times": ["melt and quench of 2 cells with the learned potential PET-MAD, 64 runs (168 atoms): 3,576 to 6,918 s each on 4 vCPUs (AMD EPYC, Intel Xeon).", "r²SCAN relaxation, 127 runs (168 atoms): 183 to 1,219 s each on 16 vCPUs (AMD EPYC, Intel Xeon).", "HSE06 single point, 4 runs (168 atoms): 518 to 1,259 s each on 16 vCPUs (AMD EPYC, Intel Xeon)."]}